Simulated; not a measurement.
{"formula": "AlCl3", "space_group": "R-3", "property": "refractive index and optical absorption", "method": {"name": "r²SCAN+rVV10 by independent particles, moved to HSE06's gap, without excitons, local fields, phonons or spin–orbit coupling", "program": "dft", "known_error": "In our tests on 54 crystals with direct gaps over 1.2 eV, it missed the refractive index measured below the gap by 3% on average, while Abbe numbers were about a quarter too high, and absorption near the edge was often only half the measured."}, "notes": ["Local fields would lower the index and the absorption most for light polarised perpendicular to its layers. In our tests on four layered semiconductors, that index less the one within the layers was 0.2 to 0.6 too high, so a large birefringence may be half the real one, and a small one many times too small or of the wrong sign.", "The onsets rest on HSE06's gap, which is too narrow in such halides, and leave out excitons, which lower a real edge and so take back part of that error. In our tests on five, that gap lay from 1.5 eV under the measured edge of absorption to 0.3 above it.", "Coordinates of k are in the reciprocal axes of the conventional cell.", "The remaining notes are on the crystal's structure and ground state.", "The gap of a halide in r²SCAN+rVV10 is typically 25 to 35% too narrow, by our tests."], "values": {"refractive_index_at_long_wavelengths": 1.78, "electronic_permittivity": 3.18, "refractive_index_at_589_nm": 1.81, "refractive_index_at_589_nm_by_polarisation": {"across c": 1.82, "along c": 1.78}, "birefringence_at_long_wavelengths": 0.03, "birefringence_at_589_nm": 0.033, "abbe_number": 52, "onset_of_direct_absorption_at_1_per_μm_eV": 7.06, "onset_above_band_gap_eV": 0.22, "onset_of_direct_absorption_at_10_per_μm_eV": 7.25, "direct_absorption_at_589_nm_per_μm": 0, "efficiency_of_an_ideal_solar_cell_0.5_μm_thick_by_direct_absorption_percent": 0.0}, "measured": ["Measured on AlCl3 (hexagonal): refractive index 1.56 (at 589 nm).", "Measured on AlCl3 (C2/m): refractive index 1.56 (at 589 nm)."], "structure": {"cell": {"a": 5.92, "c": 17.407}, "sites": [["Al", "6c", 0, 0, 0.1666], ["Cl", "18f", 0.0004, 0.3569, 0.4239]], "relaxed_in": "r²SCAN+rVV10", "starting_structure": "a calculated one from the Alexandria database"}, "ground_state": {"method": "r²SCAN+rVV10", "program": "dft", "energy_above_hull_meV_per_atom": 0, "magnetic_order": "none"}, "notes_on_the_results": {"notes": ["Every transition is moved up by 0.80 eV, which makes the least direct gap 6.94 eV, as in HSE06. The band gap in HSE06 is 6.84 eV, and without phonons nothing is absorbed between the two.", "The transition across r²SCAN+rVV10's least direct gap, at the zone-boundary point k = (0, 0, 1.5), is forbidden or nearly so: its Kane energy 2|p|²/m is under 0.01 eV. The first transition at that point whose mean Kane energy is 1 eV or more lies 1.11 eV higher.", "Some polarisation reaches 1 per μm at 7.04 eV, and at 7.16 eV all of them do, a spread of 0.12 eV. By axis, it is first reached at 7.04 eV across c and 7.16 eV along c.", "Up to 14 eV, the mean ε₂, smoothed by 0.1 eV, has peaks of 2.1 at 8.0 eV and 9.5 at 10.9 eV."]}, "run_times": {"this_property": ["HSE06 single point with band energies (8 atoms, 50 k-points, bands at 6 k-points): 9 s on 16 vCPUs (Intel Xeon).", "r²SCAN+rVV10 single point with independent-particle optics (8 atoms, 100 k-points, 61 bands, k·p interpolation between the k-points): 27 s on 4 vCPUs (Intel Xeon).", "r²SCAN+rVV10 single point with independent-particle optics (8 atoms, 100 k-points, 1 k-point for the optics, 22 empty bands): 17 s on 4 vCPUs (Intel Xeon).", "Together these used 5.3 vCPU-minutes."]}}